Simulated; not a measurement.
{"formula": "KSc2InS4", "space_group": "P-6m2", "property": "electric field gradients and quadrupole couplings", "method": {"name": "r²SCAN", "program": "dft", "known_error": "In our tests on 74 crystals, 83 quadrupole couplings of various elements lay typically 10% from the measured ones, and within 25% four times in five, though small ones can be far off."}, "notes": ["The gradients are for atoms at rest. Vzz is the tensor's principal value of largest size. A coupling is the size of eQVzz/h, for the isotope's tabulated quadrupole moment Q (Stone, IAEA, INDC(NDS)-0833, 2021). A site's number counts its element's sites in the structure's order.", "Spin–orbit coupling is left out, which can move the gradients at and beside In. In our tests it moved some heavy elements' by next to nothing, and Bi's in Bi₂Se₃ by over half.", "The remaining notes are on the crystal's structure and ground state.", "The gap in r²SCAN is typically 20 to 30% too narrow, by our tests."], "values": {"sites": {"K": {"Vzz_1e21_V_per_m2": -3.15, "asymmetry": 0.0, "isotope": "39K", "quadrupole_coupling_size_MHz": 4.6, "highest_NQR_line_MHz": 2.3}, "Sc": {"Vzz_1e21_V_per_m2": 0.37, "asymmetry": 0.0, "isotope": "45Sc", "quadrupole_coupling_size_MHz": 1.97, "highest_NQR_line_MHz": 0.423}, "In": {"Vzz_1e21_V_per_m2": -2.89, "asymmetry": 0.0, "Vzz_axis": "along c", "isotope": "115In", "quadrupole_coupling_size_MHz": 53.9, "highest_NQR_line_MHz": 8.98}, "S1": {"Vzz_1e21_V_per_m2": 1.3, "asymmetry": 0.0, "isotope": "33S", "quadrupole_coupling_size_MHz": 2.19, "highest_NQR_line_MHz": 1.09}, "S2": {"Vzz_1e21_V_per_m2": -0.192, "asymmetry": 0.0, "isotope": "33S", "quadrupole_coupling_size_MHz": 0.322, "highest_NQR_line_MHz": 0.161}}}, "structure": {"cell": {"a": 3.782, "c": 14.712}, "sites": [["K", "1a", 0, 0, 0], ["Sc", "2h", "1/3", "2/3", 0.2485], ["In", "1f", "2/3", "1/3", 0.5], ["S", "2g", 0, 0, 0.3454], ["S", "2i", "2/3", "1/3", 0.1524]], "relaxed_in": "r²SCAN", "starting_structure": "a calculated one from the Open Quantum Materials Database"}, "ground_state": {"method": "r²SCAN", "program": "dft", "energy_above_hull_meV_per_atom": 35, "magnetic_order": "none"}, "notes_on_the_results": {"notes": ["By Löwdin's projections, In's p orbital along the axis of Vzz holds 0.36 electrons, and the two across it 0.33 each on average. These counts move charge from anions to cations, so they compare only between sites with like neighbours, and to about 0.03 electron. In our tests an imbalance of under 0.2 electron followed the gradient poorly."]}, "run_times": {"this_property": ["r²SCAN single point with electric field gradients (8 atoms, 300 k-points): 13 s on 4 vCPUs (Intel Xeon).", "r²SCAN single point (8 atoms, 300 k-points): 20 s on 4 vCPUs (Intel Xeon).", "Together these used 2.2 vCPU-minutes."]}}